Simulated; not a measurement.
{"material": "amorphous SiO₂/largely crystalline HfO₂ with an oxide layer of 50% B and 50% Sr", "family": "dipole layers between amorphous silica and largely crystalline hafnia", "design": {"dopant": "B", "codopant": "Sr", "share": 50}, "added_cations_1e14_per_cm2": {"B": 3.63, "Sr": 3.63}, "method": "Learned potentials made this structure. NEP89 quenched the two films, and PET-MAD relaxed them, and then, with every mass set to 25 u, melted the middle of the stack at 5000 K, held it at 3200 K for 4.5 ps, cooled it to 1400 K in 9 ps and then to 100 K, and relaxed it. r²SCAN at 500 eV (PAW, Γ point, dipole correction) then relaxed it for up to 12 steps, towards 0.12 eV/Å. Atoms tagged 0 stayed where the potentials put them, and those tagged 2 moved as one body. The undoped stacks' and crystalline oxides' values were calculated beforehand in the DFT code, with the same PAW files. A threshold shift is the vacuum step of a blank, which is the same stack with a layer of HfO₂, less this stack's.", "check_against_measurements": "This method missed its check: for six elements, differences between mean shifts were 0.32 V off, where 0.25 was allowed and predicting no change gives 0.44. That supports a large change's direction, and not its size. The other quantities are unchecked. No measured shift was compared for B. Measured with Sr alone, in other stacks: the most negative of five caps of unknown dose (Kirsch et al., Applied Physics Letters, 2008), whose shifts were 0.25 to 0.6 V in size (Sivasubramani et al., VLSI Symposium 2007).", "limits": "There is no silicon channel, gate metal or fixed charge, and the layer was put at the interface by hand. The potentials have no explicit long-range electrostatics. PET-MAD's energies favour large dipoles more than r²SCAN's do, so it probably exaggerates differences between layers. The slab's free faces can set its gap. The melt's height is fixed by an assumed volume for each oxide, which the added thickness mostly repeats.", "note": "This is one small glass. Its step scatters from glass to glass by 0.6 to 1.2 V, depending on the layer, so only the mean of many is a prediction. A state's shares are as the DFT code divides it among the atoms, and another division would give other shares.", "zero_of_the_shifts": "The blank only adds HfO₂ to HfO₂, which should shift nothing, yet its vacuum step lies 0.26 ± 0.05 V from that of the stack with no layer, for an unknown cause. So the zero of these shifts is unsure by about that much, and those from the blank were mostly more negative than the measured ones.", "threshold_shift_of_all_cells_V": {"mean": -0.779, "standard_error": 0.09, "cells": 127, "mean_from_the_stack_with_no_layer": -0.516}, "r2SCAN": {"vacuum_step_hafnia_less_silica_eV": -1.127, "slab_gap_eV": 4.282, "highest_filled_state_shares": {"O": 0.94, "Si": 0.04, "Hf": 0.0, "Sr": 0.01, "B": 0.0}, "lowest_empty_state_shares": {"O": 0.4, "Si": 0.0, "Hf": 0.6, "Sr": 0.0, "B": 0.0}, "threshold_shift_V": 0.36, "largest_force_left_eV_per_angstrom": 0.159, "dopants": {"B": {"effective_coordination_number": 2.48, "oxygen_bond_angstrom": 1.32, "share_of_its_oxygens_on_Si": 0.0, "share_of_its_oxygens_on_Hf": 0.67}, "Sr": {"effective_coordination_number": 5.82, "oxygen_bond_angstrom": 2.566, "share_of_its_oxygens_on_Si": 0.4, "share_of_its_oxygens_on_Hf": 0.55}}, "Si_O_Si_bridges": 46, "oxygens_on_one_Si": 4, "O_O_bonds": 0}, "structure_from_the_learned_potentials": {"cell_angstrom": [10.5, 10.5, 29.0], "elements": "O Si Si O O Si Si O O Si O O O O O O Si Si O O O O O Si O O O O O Si O O Si Si Si O O O O O Si O Si O O Si O Si O O O O O O Si Si Si O Si O Si O O O O O Si Si Si O O O O O Hf O O O O O Hf O Hf O Hf O O O O Hf O O O O O Hf O Hf Hf O Hf O O Hf Hf O O O O Hf O O Hf O O Hf Hf O Hf Hf O Hf Hf O O O Hf O O O O Hf O Hf O O Hf Hf O O O O O O O Sr O O B O O O B O O O B Sr Sr B O Sr", "tags": "100010010110110111110011000011111010011100101100100110011100101100100111222212212121221211222221122221211212112212211212111111212112211222111111111111111111111111", "positions_angstrom": [[1.715, 2.704, 10.852], [0.858, 0.258, 6.636], [0.683, 7.931, 6.288], [0.767, 7.976, 7.919], [5.098, 2.831, 11.806], [5.648, 7.048, 6.543], [1.409, 3.101, 6.701], [4.343, 6.258, 12.515], [6.904, 7.275, 5.491], [1.537, 2.071, 12.309], [10.444, 9.34, 12.252], [8.52, 2.298, 8.164], [2.428, 2.81, 13.46], [5.31, 0.201, 11.532], [2.857, 6.079, 8.008], [1.906, 0.449, 12.353], [2.712, 6.529, 12.348], [5.107, 1.669, 10.757], [8.948, 7.37, 11.379], [1.848, 9.121, 10.331], [10.346, 3.455, 6.443], [1.143, 9.414, 5.754], [10.432, 2.323, 12.613], [9.284, 8.925, 11.159], [4.306, 6.373, 5.887], [8.108, 4.556, 6.942], [7.948, 8.412, 7.575], [8.141, 2.042, 5.691], [7.965, 9.821, 11.591], [7.601, 2.553, 9.468], [9.201, 4.757, 11.719], [2.334, 6.215, 10.775], [5.456, 6.705, 11.405], [8.178, 8.204, 5.955], [6.378, 9.577, 11.139], [1.36, 10.481, 8.159], [1.685, 6.778, 5.76], [3.786, 1.637, 9.731], [6.423, 9.283, 9.566], [2.311, 8.111, 12.641], [8.206, 0.493, 6.244], [6.148, 6.028, 7.691], [9.042, 3.165, 12.125], [6.993, 0.261, 7.339], [2.084, 5.496, 13.413], [1.575, 9.394, 11.927], [1.627, 2.932, 8.288], [8.802, 3.104, 6.767], [9.891, 9.287, 9.703], [5.395, 8.51, 7.272], [6.852, 3.969, 9.193], [8.628, 2.481, 10.712], [4.741, 6.54, 9.955], [9.749, 0.4, 6.758], [2.838, 5.842, 6.414], [2.678, 2.818, 9.557], [8.346, 5.923, 10.98], [6.8, 5.789, 11.568], [6.639, 9.308, 8.008], [1.596, 1.596, 6.068], [2.271, 4.212, 14.436], [2.412, 4.269, 6.128], [5.884, 8.199, 11.808], [6.4, 1.537, 9.74], [9.667, 7.594, 5.765], [8.064, 9.692, 5.249], [3.344, 5.78, 9.539], [0.899, 9.18, 9.01], [7.376, 5.182, 8.26], [8.343, 5.95, 9.343], [1.075, 3.809, 15.375], [3.529, 4.191, 9.586], [4.543, 6.563, 21.939], [4.213, 8.313, 23.75], [3.064, 10.063, 23.324], [7.022, 4.813, 23.704], [7.702, 6.304, 17.564], [9.466, 8.316, 23.747], [7.064, 10.067, 21.744], [3.666, 4.308, 15.321], [0.401, 1.313, 22.218], [0.335, 6.713, 18.085], [5.657, 4.812, 22.226], [8.288, 8.097, 19.632], [3.067, 3.063, 23.322], [1.77, 4.819, 23.7], [5.638, 3.232, 18.268], [7.07, 6.557, 21.742], [8.031, 2.842, 13.306], [7.237, 9.943, 19.706], [4.54, 3.063, 21.931], [4.539, 10.066, 21.94], [9.792, 6.567, 21.934], [1.768, 1.313, 23.69], [9.465, 4.819, 23.751], [1.908, 10.144, 19.56], [3.265, 10.294, 17.929], [8.32, 6.564, 23.327], [5.656, 1.316, 22.229], [9.463, 1.309, 23.746], [8.319, 3.064, 23.332], [5.835, 1.347, 20.103], [1.815, 3.067, 21.738], [1.798, 3.007, 19.43], [4.398, 4.583, 17.35], [7.071, 3.064, 21.746], [0.562, 1.349, 20.07], [9.791, 3.067, 21.942], [8.321, 9.941, 17.948], [9.539, 1.365, 18.204], [9.785, 10.064, 21.929], [7.024, 8.313, 23.696], [6.866, 0.126, 16.501], [1.815, 10.06, 21.737], [1.82, 6.563, 21.738], [7.119, 2.99, 19.643], [6.787, 6.635, 19.429], [4.21, 1.318, 23.75], [4.444, 8.489, 18.079], [3.067, 6.562, 23.325], [3.234, 2.851, 17.773], [4.56, 1.407, 18.423], [1.688, 6.499, 19.542], [3.116, 7.937, 16.492], [8.315, 1.171, 19.819], [0.442, 10.16, 18.11], [0.406, 4.818, 22.223], [0.745, 4.725, 20.105], [1.772, 8.315, 23.694], [6.348, 4.837, 20.142], [0.532, 8.416, 20.066], [8.319, 10.063, 23.326], [7.021, 1.318, 23.705], [9.834, 8.441, 18.315], [5.746, 8.324, 20.014], [4.212, 4.809, 23.745], [0.405, 8.317, 22.219], [5.653, 8.315, 22.226], [5.112, 6.525, 18.191], [5.31, 1.293, 16.389], [8.61, 3.237, 18.412], [8.558, 1.288, 16.297], [9.925, 6.242, 14.99], [3.068, 1.392, 19.861], [5.813, 8.692, 16.372], [2.17, 1.599, 16.028], [9.776, 8.461, 16.16], [5.803, 10.155, 18.297], [2.516, 8.861, 15.849], [0.644, 2.568, 17.831], [2.894, 5.154, 18.66], [2.955, 8.2, 19.407], [6.951, 6.114, 16.404], [6.138, 5.059, 16.172], [7.146, 7.035, 15.332], [7.317, 9.444, 14.826], [9.833, 7.359, 15.517], [8.979, 0.556, 13.941], [5.829, 3.94, 13.74], [6.742, 8.332, 15.434], [1.953, 9.771, 15.203], [9.953, 4.651, 16.918]]}, "structure_after_r2SCAN": {"cell_angstrom": [10.5, 10.5, 29.0], "elements": "O Si Si O O Si Si O O Si O O O O O O Si Si O O O O O Si O O O O O Si O O Si Si Si O O O O O Si O Si O O Si O Si O O O O O O Si Si Si O Si O Si O O O O O Si Si Si O O O O O Hf O O O O O Hf O Hf O Hf O O O O Hf O O O O O Hf O Hf Hf O Hf O O Hf Hf O O O O Hf O O Hf O O Hf Hf O Hf Hf O Hf Hf O O O Hf O O O O Hf O Hf O O Hf Hf O O O O O O O Sr O O B O O O B O O O B Sr Sr B O Sr", "tags": "100010010110110111110011000011111010011100101100100110011100101100100111222212212121221211222221122221211212112212211212111111212112211222111111111111111111111111", "positions_angstrom": [[1.509, 2.716, 10.766], [0.858, 0.258, 6.636], [0.683, 7.931, 6.288], [0.767, 7.976, 7.919], [5.034, 2.797, 11.784], [5.648, 7.048, 6.543], [1.409, 3.101, 6.701], [4.205, 6.284, 12.468], [6.904, 7.275, 5.491], [1.346, 2.108, 12.221], [10.402, 9.34, 12.177], [8.52, 2.298, 8.164], [2.185, 2.982, 13.319], [5.292, 0.196, 11.489], [2.857, 6.079, 8.008], [1.848, 0.534, 12.314], [2.621, 6.674, 12.246], [5.044, 1.654, 10.718], [8.961, 7.319, 11.365], [1.843, 9.191, 10.319], [10.346, 3.455, 6.443], [1.143, 9.414, 5.754], [10.257, 2.222, 12.596], [9.258, 8.874, 11.102], [4.306, 6.373, 5.887], [8.108, 4.556, 6.942], [7.948, 8.412, 7.575], [8.141, 2.042, 5.691], [7.929, 9.743, 11.568], [7.533, 2.522, 9.438], [9.108, 4.658, 11.675], [2.266, 6.398, 10.668], [5.397, 6.668, 11.416], [8.178, 8.204, 5.955], [6.33, 9.535, 11.136], [1.36, 10.481, 8.159], [1.685, 6.778, 5.76], [3.678, 1.637, 9.763], [6.417, 9.266, 9.559], [2.306, 8.252, 12.628], [8.206, 0.493, 6.244], [6.148, 6.028, 7.691], [8.864, 3.09, 12.142], [6.993, 0.261, 7.339], [1.77, 5.692, 13.187], [1.523, 9.483, 11.894], [1.627, 2.932, 8.288], [8.802, 3.104, 6.767], [9.868, 9.26, 9.657], [5.395, 8.51, 7.272], [6.852, 3.969, 9.193], [8.465, 2.363, 10.741], [4.728, 6.512, 9.94], [9.749, 0.4, 6.758], [2.838, 5.842, 6.414], [2.603, 2.837, 9.585], [8.302, 5.883, 10.983], [6.756, 5.799, 11.535], [6.639, 9.308, 8.008], [1.596, 1.596, 6.068], [1.864, 4.42, 14.191], [2.412, 4.269, 6.128], [5.787, 8.18, 11.793], [6.271, 1.556, 9.621], [9.667, 7.594, 5.765], [8.064, 9.692, 5.249], [3.308, 5.812, 9.54], [0.899, 9.18, 9.01], [7.376, 5.182, 8.26], [8.335, 5.946, 9.338], [0.568, 4.051, 14.997], [3.422, 4.221, 9.696], [3.561, 6.619, 21.347], [3.231, 8.368, 23.158], [2.082, 10.119, 22.732], [6.04, 4.869, 23.111], [7.024, 6.733, 17.144], [8.484, 8.372, 23.155], [6.082, 10.122, 21.152], [3.179, 4.545, 15.158], [-0.581, 1.369, 21.625], [-0.527, 6.75, 17.468], [4.675, 4.868, 21.633], [7.376, 8.218, 19.241], [2.085, 3.119, 22.729], [0.788, 4.874, 23.108], [4.918, 3.082, 17.623], [6.088, 6.613, 21.15], [7.872, 2.806, 13.338], [6.277, 10.005, 19.121], [3.558, 3.119, 21.338], [3.557, 10.122, 21.347], [8.81, 6.623, 21.342], [0.786, 1.369, 23.098], [8.483, 4.874, 23.158], [0.931, 10.159, 18.961], [2.299, 10.427, 17.313], [7.338, 6.619, 22.735], [4.673, 1.371, 21.636], [8.481, 1.365, 23.153], [7.337, 3.12, 22.74], [4.913, 1.38, 19.552], [0.833, 3.123, 21.145], [0.882, 3.055, 18.905], [3.763, 4.705, 17.085], [6.089, 3.12, 21.153], [-0.397, 1.406, 19.481], [8.809, 3.123, 21.349], [7.334, 9.898, 17.358], [8.671, 1.406, 17.68], [8.803, 10.119, 21.337], [6.042, 8.369, 23.103], [5.916, 0.213, 15.91], [0.833, 10.116, 21.144], [0.837, 6.619, 21.145], [6.28, 3.041, 19.073], [5.89, 6.778, 18.94], [3.228, 1.374, 23.157], [3.485, 8.6, 17.39], [2.085, 6.618, 22.733], [2.421, 3.022, 17.421], [3.624, 1.455, 17.953], [0.788, 6.559, 18.964], [2.045, 8.131, 15.882], [7.375, 1.21, 19.224], [-0.564, 10.136, 17.557], [-0.576, 4.873, 21.63], [-0.185, 4.776, 19.49], [0.79, 8.371, 23.102], [5.316, 4.902, 19.432], [-0.417, 8.428, 19.477], [7.336, 10.118, 22.734], [6.039, 1.373, 23.112], [8.81, 8.386, 17.747], [4.797, 8.419, 19.447], [3.23, 4.865, 23.152], [-0.577, 8.373, 21.627], [4.671, 8.37, 21.633], [4.307, 6.722, 17.557], [4.381, 1.396, 15.684], [7.85, 3.339, 17.97], [7.615, 1.376, 15.857], [8.963, 6.228, 14.424], [2.126, 1.387, 19.347], [4.791, 8.817, 15.657], [1.522, 1.763, 15.532], [8.932, 8.497, 15.511], [4.838, 10.226, 17.679], [1.373, 9.068, 15.35], [-0.183, 2.539, 17.231], [2.174, 5.314, 18.296], [2.024, 8.302, 18.766], [6.288, 6.302, 16.015], [5.716, 5.084, 15.99], [6.292, 7.14, 14.892], [6.529, 9.521, 14.33], [8.931, 7.368, 14.911], [8.754, 0.236, 13.921], [5.513, 3.41, 13.985], [5.858, 8.432, 14.879], [0.76, 10.003, 14.774], [9.172, 4.645, 16.313]]}, "run_times": ["melt and quench of 2 cells with the learned potential PET-MAD, 64 runs (162 atoms): 2,868 to 6,389 s each on 4 vCPUs (AMD EPYC).", "r²SCAN relaxation, 128 runs (162 atoms): 114 to 1,656 s each on 16 vCPUs (AMD EPYC, Intel Xeon).", "HSE06 single point, 4 runs (162 atoms): 556 to 766 s each on 16 vCPUs (AMD EPYC, Intel Xeon)."]}